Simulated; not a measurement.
{"formula": "Na3PaF8", "space_group": "Pm-3m", "property": "relaxed structure and formation energy", "method": {"name": "r²SCAN", "program": "dft", "known_error": "On compounds of Pa to Cm in our tests, with or without rVV10, it missed over 50 measured formation enthalpies by 0.07 to 0.08 eV per atom and 147 volumes by 2.2% on average. Its competing phases and elements may have used any of our builds. Put on one zero, their energies agreed within 0.13 meV per atom in nine of ten, but about one magnetic run in fifty ended in another state."}, "notes": ["A learned potential took the relaxation's first steps, and DFT finished it. No distortion of lower symmetry was looked for, except any that an order of spins or orbitals brings, so the crystal may be unstable against one.", "The values with spin–orbit coupling rest on a further run, with no atom moved. All the others leave it out. With Pa to Cm we haven't tested the coupling's effect on the formation energy against measurement, and it can differ much between functionals and between programs.", "The hull is built from a list of measured and predicted phases of these elements, in the same method. Most of those were relaxed by a learned potential and then loosely by DFT, which in a few left the potential's cell as it was.", "In our tests the cohesive energies of Th to Cm missed by up to 1 eV per atom.", "The formation energy is relative to bcc Na, tetragonal Pa and F₂ molecules.", "Few compounds of Pa have been made, so a missing competing phase is likelier than usual.", "Protactinium has no stable isotope, so this crystal is radioactive.", "Where empty 5f levels set the gap, that in r²SCAN can be far narrower than a hybrid functional's, and we haven't tested it against measurement.", "With spin–orbit coupling a gap in r²SCAN is usually too narrow, so it needn't be nearer the real one than the gap without."], "structure": {"cell": {"a": 5.419}, "sites": [["Na", "3c", 0, 0.5, 0.5], ["Pa", "1a", 0, 0, 0], ["F", "8g", 0.2352, 0.2352, 0.2352]], "relaxed_in": "r²SCAN", "before_relaxation": {"source": "a calculated one from the Alexandria database", "space_group": "Pm-3m", "cell": {"a": 5.511}, "sites": [["Na", "3c", 0, 0.5, 0.5], ["Pa", "1a", 0, 0, 0], ["F", "8g", 0.233, 0.233, 0.233]]}}, "values": {"formation_energy_eV_per_atom": -3.61, "energy_above_hull_meV_per_atom": 0, "cohesive_energy_eV_per_atom": 5.0, "band_gap_eV": 4.93, "gap_is_direct": false, "least_direct_gap_eV": 4.96, "density_g_per_cm3": 4.72, "volume_Å3_per_atom": 13.26, "magnetic_order": "none", "formation_energy_with_spin_orbit_eV_per_atom": -3.62, "band_gap_with_spin_orbit_eV": 4.72, "least_direct_gap_with_spin_orbit_eV": 4.77, "dimensions_of_bonding": 3, "is_polar": false, "nearest_neighbours_Å": {"Pa–F": 2.21, "Na–F": 2.4}, "neighbours": {"Na": "8 F at 2.40 Å [NaF₈ cube]", "Pa": "8 F at 2.21 Å [PaF₈ cube]", "F": "1 Pa at 2.21 Å and 3 Na at 2.40 Å"}, "shortest_distances_of_other_pairs_Å": {"Na–Na": 3.83, "Na–Pa": 3.83}, "lowest_mixture_of_other_formulas": [{"formula": "Na2PaF7", "space_group": "C2/c", "share_of_atoms": 0.833, "formation_energy_eV_per_atom": -3.687, "structure_is_by_analogy": true}, {"formula": "NaF", "space_group": "Fm-3m", "share_of_atoms": 0.167, "formation_energy_eV_per_atom": -2.951, "structure_is_from": "the Materials Project"}], "energy_above_that_mixture_meV_per_atom": -45}, "measured": ["Measured on Na3PaF8 (I4/mmm): volume 13.79 Å³/atom (diffraction).", "Measured on Na3PaF8 (I4/mmm): volume 13.38 Å³/atom (100 K, diffraction)."], "notes_on_the_results": {"notes": ["Through its 8 F, Na shares edges with 8 Na and 4 Pa. Through its 8 F, Pa shares edges with 12 Na.", "Another structure of this formula, a measured one (COD 4337364) in space group I4/mmm, lies 1 meV per atom below the crystal, which counts as a tie, and has nearly the same volume.", "No moments survive from a start with parallel spins.", "The band gap is indirect, from Γ to X. The least direct gap lies at Γ."]}, "run_times": {"relaxation_and_ground_state": ["The learned potential PET-MAD, first guess at the structure, which DFT may not use (12 atoms): 20 s on 4 vCPUs (AMD EPYC).", "r²SCAN single point, 3 runs (12 atoms): from 7 s (54 k-points, spin-polarised) to 7 s (54 k-points) on 4 vCPUs (Intel Xeon), summing to 21 s.", "r²SCAN relaxation (12 atoms, 54 k-points, 6 steps): 6 s on 4 vCPUs (Intel Xeon).", "r²SCAN single point with band energies, 2 runs (12 atoms, 54 k-points): 7 s (bands at 13 k-points) and 9 s (bands at 36 k-points) on 4 vCPUs (Intel Xeon).", "r²SCAN+SOC single point with band energies (12 atoms, 54 k-points, bands at 10 k-points): 14 s on 4 vCPUs (Intel Xeon).", "r²SCAN+SOC single point with band energies (12 atoms, 54 k-points, with a search for the band edges over many further k-points): 10 s on 16 vCPUs (Intel Xeon).", "Together these used 7.8 vCPU-minutes."]}}